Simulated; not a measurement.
{"series": "Capture at the levels of Ti_Hf–Y_Hf in Hf₀.₅Zr₀.₅O₂ in hafnia's polar orthorhombic form, with Hf and Zr in alternate (001) planes", "what_changes": "the charge", "about": "These values are gathered from the members' own records, and the series may have further members that aren't given here. A pair of members is compared in the methods that have both. The methods disagree on it if two put it in opposite orders, each by more than any stated margin, and it's otherwise too close to tell if one is within that margin. Signs are counted likewise. A percentage is null where the mean size is within the margin. Agreement between methods doesn't show that they're right.", "quantities": [{"quantity": "the level above the valence band, in eV", "methods_and_checks": ["DFT, in supercells of 120 to 224 sites, with the screened hybrid HSE06, r²SCAN with 1/ε∞ of exact exchange (DD-r²SCAN), the middle-range hybrid HISS and plain r²SCAN. Each has its own band edges and its own curves, along the line between the two charges' minima. A small v is a vacancy. HSE06's levels passed their lab check, missing 55 measured ones, mostly in Si, Ge and GaN, by 0.13 eV on average (10% of the gap), while HISS's and r²SCAN's failed it. HSE06's differences within a host missed by 0.14 eV, nearly their own mean size, its only three in oxides were about 0.4 eV too shallow, and no gate oxide or silicon nitride was checked."], "members": [{"member": "(+1/0)", "note": "Its own record has further notes. It's outside the gap in r²SCAN. The search for starts, in HSE06 or r²SCAN, met a state well under its own lowest Ti_Hf–Y_Hf(+1), at this charge or another, in which the host had rearranged further or another defect had formed. That state wasn't taken as a start. The search for starts, in HSE06 or r²SCAN, met a state well under its own lowest Ti_Hf–Y_Hf(0), at this charge or another, in which the host had rearranged further or another defect had formed. That state wasn't taken as a start.", "HSE06": 0.61, "HISS": 1.12, "r²SCAN": -0.06}, {"member": "(0/-1)", "note": "Its own record has further notes. The search for starts, in HSE06 or r²SCAN, met a state well under its own lowest Ti_Hf–Y_Hf(0), at this charge or another, in which the host had rearranged further or another defect had formed. That state wasn't taken as a start.", "HSE06": 0.74, "DD-r²SCAN": 1.12, "HISS": 1.19, "r²SCAN": 0.14}, {"member": "(-1/-2)", "note": "Its own record has further notes.", "HSE06": 3.97, "DD-r²SCAN": 4.25, "HISS": 4.17, "r²SCAN": 3.53}, {"member": "(-2/-3)", "note": "Its own record has further notes.", "HSE06": 5.27, "DD-r²SCAN": 5.57, "HISS": 5.85, "r²SCAN": 4.4}]}, {"quantity": "the mean of the two charges' relaxation energies, in eV", "methods_and_checks": ["DFT, in supercells of 120 to 224 sites, with the screened hybrid HSE06, r²SCAN with 1/ε∞ of exact exchange (DD-r²SCAN), the middle-range hybrid HISS and plain r²SCAN. Each has its own band edges and its own curves, along the line between the two charges' minima. A small v is a vacancy. These missed their lab check: 20 in HSE06, mostly in GaN, were too large by 0.17 eV on average (53% of their mean), as an offset and not a factor, though changes within a host were good to 28%."], "members": [{"member": "(+1/0)", "note": "Its own record has further notes. HSE06's, DD-r²SCAN's and r²SCAN's rest on an extended curve.", "HSE06": 1.23, "DD-r²SCAN": 1.34, "HISS": 1.48, "r²SCAN": 0.96}, {"member": "(0/-1)", "note": "Its own record has further notes. HSE06's, DD-r²SCAN's and r²SCAN's rest on an extended curve.", "HSE06": 1.33, "DD-r²SCAN": 1.35, "HISS": 1.45}, {"member": "(-1/-2)", "note": "Its own record has further notes.", "HSE06": 1.1, "DD-r²SCAN": 1.14, "HISS": 1.24, "r²SCAN": 0.91}, {"member": "(-2/-3)", "note": "Its own record has further notes. r²SCAN's rests on an extended curve.", "HSE06": 0.88, "DD-r²SCAN": 0.94, "HISS": 1.04, "r²SCAN": 0.66}]}, {"quantity": "the classical barrier to capturing an electron, in eV, where the level is in the gap and the curves give one under 2.5", "methods_and_checks": ["DFT, in supercells of 120 to 224 sites, with the screened hybrid HSE06, r²SCAN with 1/ε∞ of exact exchange (DD-r²SCAN), the middle-range hybrid HISS and plain r²SCAN. Each has its own band edges and its own curves, along the line between the two charges' minima. A small v is a vacancy. These missed their lab check: half of 16 in HSE06 were 0.12 to 2.3 eV where the measured activation energy is under 0.09, so a high one doesn't show that the real capture is slow."], "members": [{"member": "(+1/0)", "note": "Its own record has further notes. HSE06's is over 2.5."}, {"member": "(0/-1)", "note": "Its own record has further notes."}, {"member": "(-1/-2)", "note": "Its own record has further notes. r²SCAN's rests on an extended curve.", "HSE06": 0.07, "r²SCAN": 0.0}, {"member": "(-2/-3)", "note": "Its own record has further notes. r²SCAN's rests on an extended curve.", "HSE06": 0.08, "DD-r²SCAN": 0.01, "HISS": 0.04}]}, {"quantity": "the classical barrier to capturing a hole, in eV, where the level is in the gap and the curves give one under 2.5", "methods_and_checks": ["DFT, in supercells of 120 to 224 sites, with the screened hybrid HSE06, r²SCAN with 1/ε∞ of exact exchange (DD-r²SCAN), the middle-range hybrid HISS and plain r²SCAN. Each has its own band edges and its own curves, along the line between the two charges' minima. A small v is a vacancy. These missed their lab check: half of 16 in HSE06 were 0.12 to 2.3 eV where the measured activation energy is under 0.09, so a high one doesn't show that the real capture is slow."], "members": [{"member": "(+1/0)", "note": "Its own record has further notes. HSE06's and DD-r²SCAN's rest on an extended curve.", "HSE06": 0.08, "DD-r²SCAN": 0.02, "HISS": 0.03}, {"member": "(0/-1)", "note": "Its own record has further notes. HSE06's, DD-r²SCAN's and r²SCAN's rest on an extended curve.", "HSE06": 0.05, "DD-r²SCAN": 0.0, "HISS": 0.01}, {"member": "(-1/-2)", "note": "Its own record has further notes."}, {"member": "(-2/-3)", "note": "Its own record has further notes. HSE06's is over 2.5."}]}]}